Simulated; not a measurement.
{"formula": "KCu(CO3)F", "space_group": "Pmc2_1", "property": "magnetic ordering temperature, exchange couplings and magnons", "method": {"name": "r²SCAN+U (U = 3 eV on Cu) fit to collinear orders' energies, with a classical Monte Carlo", "program": "The DFT code and UppASD 6.0.2", "known_error": "Our tests had too few crystals with such spins to give its error."}, "notes": ["The couplings are from the energies of collinear orders, with the relaxed crystal held. 17 runs were made, in cells of up to 28 atoms. The k-meshes have 32 to 60 points.", "The magnons are from linear spin-wave theory without anisotropy.", "Without a U, this fit gave KCuF₃ five times its measured temperature, so with spins on Cu its temperatures may be far too high.", "The Curie–Weiss temperature is much rougher than an ordering temperature, and can have the wrong sign where couplings compete.", "A coupling's neighbours are the number of such pairs that an atom of its first site has, on average.", "With the same couplings, quantum spins S would have mean-field and Curie–Weiss temperatures (S + 1)/S times as large as these classical ones.", "With a U the couplings and magnons may still be too strong. Classical spins order too low, which can hide that in the temperature.", "The remaining notes are on the crystal's structure and ground state.", "In our tests on ten oxides and oxychlorides of divalent Cu, the gap in r²SCAN with a U missed measured ones by 0.4 eV on average, and was from 1.0 too narrow to 0.4 too wide.", "r²SCAN+U can choose the wrong magnetic order, or give one to a crystal that really has none."], "caution": "Some of these results are doubtful; see the notes after them.", "structure": {"cell": {"a": 3.988, "b": 5.007, "c": 8.982}, "sites": [["K", "2a", 0, 0.2104, 0], ["Cu", "2b", 0.5, 0.2856, 0.3446], ["C", "2b", 0.5, 0.2829, 0.664], ["O", "2b", 0.5, 0.1441, 0.543], ["O", "2b", 0.5, 0.1678, 0.7894], ["O", "2b", 0.5, 0.4585, 0.1536], ["F", "2a", 0, 0.3093, 0.3509]], "relaxed_in": "r²SCAN+U (U = 3 eV on Cu)", "starting_structure": "a measured one from the Crystallography Open Database"}, "values": {"neel_temperature_K": 39, "mean_field_temperature_K": 166, "curie_weiss_temperature_K": -169, "model_keeps_the_order": true, "magnon_bandwidth_meV": 86, "fastest_magnon_speed_km_per_s": 51, "slowest_magnon_speed_km_per_s": 2.6, "mean_spins_with_what_they_induce_μB": {"Cu": 1.0}, "chief_couplings": [{"pair": "Cu–Cu", "distance_Å": 3.99, "neighbours": 2, "spins": "opposed", "J_meV": -20.3}, {"pair": "Cu–Cu", "distance_Å": 4.98, "neighbours": 2, "spins": "opposed", "J_meV": -1.2}, {"pair": "Cu–Cu", "distance_Å": 5.01, "neighbours": 2, "spins": "parallel", "J_meV": -0.09}, {"pair": "Cu–Cu", "distance_Å": 5.32, "neighbours": 2, "spins": "opposed", "J_meV": 0.01}, {"pair": "Cu–Cu", "distance_Å": 6.38, "neighbours": 4, "spins": "parallel", "J_meV": -0.07}, {"pair": "Cu–Cu", "distance_Å": 6.4, "neighbours": 4, "spins": "opposed", "J_meV": -0.07}]}, "ground_state": {"method": "r²SCAN+U", "program": "dft", "energy_above_hull_meV_per_atom": 0, "magnetic_order": "antiferromagnetic"}, "notes_on_the_results": {"notes": ["They are fitted to E = −Σ J e·e over pairs of unit vectors, so a positive J favours parallel spins. There are 7 couplings, out to 6.7 Å, which take in those of longer bonds. Of the couplings, 1 is too small to tell from none, and taken as none. The fit misses the energies by 0.01 meV per spin, where those energies span 43 meV per spin.", "All of one atom's couplings add up to: Cu +42.8 meV. In such a sum each counts as positive where it favours this order. In the model, parallel spins lie 43 meV per spin above this order, with the structure held.", "In the model this order is stable against every small turn, so no spiral, canting or other order lies lower.", "In one direction its order has next to no stiffness, since its layers or chains are hardly coupled or since couplings cancel, and a lone layer or chain of such spins never quite orders. So the Monte Carlo's figure is only an estimate: the temperature at which the order spreads across the finite sample that was simulated, or across one of its layers. Whether and where the real crystal orders would depend on its anisotropy and on quantum fluctuations, which are left out."]}, "run_times": {"this_property": ["r²SCAN+U single point, 6 runs (28 atoms, spin-polarised): from 14 s (45 k-points) to 22 s (32 k-points) on 16 vCPUs (AMD EPYC), summing to 1.7 min.", "r²SCAN+U single point, 11 runs (spin-polarised): from 23 s (14 atoms, 60 k-points) to 56 s (28 atoms, 36 k-points) on 4 vCPUs (AMD EPYC), summing to 7.7 min.", "UppASD, classical Heisenberg Monte Carlo temperature scan with the model's ground state and spin waves (4 spins and 32 couplings per cell, supercells of some thousands of spins): 19 s on 16 vCPUs (Intel Xeon).", "Together these used 63 vCPU-minutes."]}}